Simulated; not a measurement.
{"formula": "Y2FeIrO7", "space_group": "Imma", "property": "electric field gradients and quadrupole couplings", "method": {"name": "r²SCAN+U (U = 2.5 eV on Fe)", "program": "dft", "known_error": "These runs use the DFT code's usual PAW data, as the ground state did."}, "notes": ["The gradients are for atoms at rest. Vzz is the tensor's principal value of largest size. A coupling is the size of eQVzz/h, for the isotope's tabulated quadrupole moment Q (Stone, IAEA, INDC(NDS)-0833, 2021). A site's number counts its element's sites in the structure's order.", "Spin–orbit coupling is left out, which can move the gradients at and beside Ir. In our tests it moved some heavy elements' by next to nothing, and Bi's in Bi₂Se₃ by over half.", "The gradients are those of the magnetic state, whose order, uneven filling of the orbitals or slight distortion can give a site a gradient or an asymmetry that the structure's symmetry forbids. Where it makes a site's atoms differ, the largest is given. An NQR line leaves out the hyperfine field of that order, which would split it.", "The gradient at Ir depends on how its open d shell is filled, which spin–orbit coupling, left out here, can change. In our tests on four salts of Fe with nearly degenerate d orbitals, the splittings were mostly 1.6 to 3 times too large.", "The remaining notes are on the crystal's structure and ground state.", "The magnetic orders were compared without spin–orbit coupling, which is strong on Ir, and can change which is lowest.", "r²SCAN+U can choose the wrong magnetic order, or give one to a crystal that really has none."], "caution": "Some of these results are doubtful; see the notes after them.", "structure": {"cell": {"a": 7.151, "b": 7.187, "c": 10.158}, "sites": [["Y", "4a", 0, 0, 0], ["Y", "4c", 0.25, 0.25, 0.25], ["Fe", "4d", 0.25, 0.25, 0.75], ["Ir", "4b", 0, 0, 0.5], ["O", "4e", 0, 0.25, 0.126], ["O", "4e", 0, 0.25, 0.4158], ["O", "4e", 0, 0.25, 0.8377], ["O", "16j", 0.2041, 0.0351, 0.625]], "relaxed_in": "r²SCAN+U (U = 2.5 eV on Fe)", "starting_structure": "a guess, made by putting other elements into another crystal's structure, and relaxing or resizing it with learned potentials"}, "values": {"sites": {"Y1": {"Vzz_1e21_V_per_m2": -11.2, "asymmetry": 0.56}, "Y2": {"Vzz_1e21_V_per_m2": -12.0, "asymmetry": 0.17}, "Fe": {"Vzz_1e21_V_per_m2": 5.08, "asymmetry": 0.85}, "Ir": {"Vzz_1e21_V_per_m2": 17.9, "asymmetry": 0.43, "Vzz_axis": "along a", "isotope": "191Ir", "quadrupole_coupling_size_MHz": 353, "highest_NQR_line_MHz": 182}, "O1": {"Vzz_1e21_V_per_m2": 0.22, "asymmetry": 0.6, "isotope": "17O", "quadrupole_coupling_size_MHz": 0.134, "highest_NQR_line_MHz": 0.038}, "O2": {"Vzz_1e21_V_per_m2": 8.79, "asymmetry": 0.67, "isotope": "17O", "quadrupole_coupling_size_MHz": 5.44, "highest_NQR_line_MHz": 1.52}, "O3": {"Vzz_1e21_V_per_m2": -3.39, "asymmetry": 0.88, "isotope": "17O", "quadrupole_coupling_size_MHz": 2.1, "highest_NQR_line_MHz": 0.565}, "O4": {"Vzz_1e21_V_per_m2": 6.35, "asymmetry": 0.64, "isotope": "17O", "quadrupole_coupling_size_MHz": 3.93, "highest_NQR_line_MHz": 1.1}}}, "ground_state": {"method": "r²SCAN+U", "program": "dft", "energy_above_hull_meV_per_atom": 0, "magnetic_order": "ferrimagnetic", "kind_of_order_is_decided_in_this_method": false}, "notes_on_the_results": {"notes": ["By Löwdin's projections in the DFT code, Ir's d orbitals hold 6.75 electrons, and dxy + dx²−y² − (dxz + dyz)/2 − dz² is +0.45, with z along the axis of Vzz. These counts move charge from anions to cations, so they compare only between sites with like neighbours, and to about 0.03 electron. A positive imbalance makes Vzz more positive, but uneven p orbitals, which aren't counted, often outweigh it.", "The gradient at Ir is less sure than the known error says.", "At Y1, Y2, Fe, O1, O2, O3 and O4, a coarser mesh of k-points may change the gradient by up to a quarter, or by 0.04 × 10²¹ V/m² where it is small.", "Where the asymmetry is near 1, Vzz's sign and axis say little.", "The remaining notes are on the crystal's structure and ground state.", "The magnetic order is undecided, since the lowest states are too close to rank with confidence.", "The electrons with a U may settle in several states, and this is the lowest that a search found in this cell.", "The crystal comes out as a metal with its U, which suits insulators: a U favours moments, and an order of charges or orbitals that would open a gap can be missed.", "Spin–orbit coupling takes the ground state's density of states at the Fermi level from 0.09 to 0.26 per eV per atom."]}, "run_times": {"this_property": ["r²SCAN+U single point with electric field gradients (22 atoms, 9×9×9 k-mesh, spin-polarised): 2.7 min on 16 vCPUs (Intel Xeon).", "r²SCAN+U single point with electric field gradients on a coarser k-mesh as a check (22 atoms, 7×7×7 k-mesh, spin-polarised): 3.9 min on 4 vCPUs (Intel Xeon).", "r²SCAN+U single point (22 atoms, 384 k-points, spin-polarised): 78 s on 16 vCPUs (AMD EPYC).", "Together these used 79 vCPU-minutes."]}}